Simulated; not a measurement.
{"formula": "In6WO12", "space_group": "R-3", "property": "quasiparticle band gap", "method": {"name": "G₀W₀ from r²SCAN, without phonons or spin–orbit coupling, but for the values that name the coupling", "program": "dft", "known_error": "In our tests on 47 oxides of early transition metals, G₀W₀ from r²SCAN was nearly always too wide: by 0.3 eV on average against ten band gaps, and by 1.2 against 37 edges of absorption. With Ti, V or Cr that is probably partly because our basis is incomplete."}, "notes": ["For the gap with spin–orbit coupling, each band edge is moved as the coupling moves it in r²SCAN.", "Excitons absorb light below this gap: by some tens of meV in a covalent semiconductor, by up to several tenths of an eV in an oxide, and by 1 to 4 eV where molecular ions or separate groups, such as NO₂⁻ or VO₄³⁻, hold them.", "The DFT code gives the quasiparticle levels, and our own scripts extrapolate them in plane waves and k-points and interpolate them onto a denser mesh of k-points.", "Coordinates of k are in the reciprocal axes of the conventional cell."], "values": {"band_gap_eV": 3.75, "gap_type": "indirect", "valence_top_at": "zone-boundary point k = (0, 1, 0.5)", "conduction_bottom_at": "Γ", "least_direct_gap_eV": 3.92, "least_direct_gap_at": "Γ", "numerical_error_eV": 0.07, "quasiparticle_weight_at_valence_top": 0.74, "quasiparticle_weight_at_conduction_bottom": 0.83, "gap_between_the_same_states_in_r²SCAN_eV": 2.71, "gap_between_the_same_states_with_bare_exchange_eV": 11.6, "band_gap_with_spin_orbit_eV": 3.76, "least_direct_gap_with_spin_orbit_eV": 3.92}, "structure": {"cell": {"a": 9.518, "c": 8.95}, "sites": [["In", "18f", 0.0331, 0.2493, 0.6442], ["W", "3a", 0, 0, 0], ["O", "18f", 0.0167, 0.1766, 0.8813], ["O", "18f", 0.0193, 0.2186, 0.3945]], "relaxed_in": "r²SCAN", "starting_structure": "a measured one from the Crystallography Open Database"}, "ground_state": {"method": "r²SCAN", "program": "dft", "energy_above_hull_meV_per_atom": 7, "band_gap_eV": 2.71, "band_gap_with_spin_orbit_eV": 2.71, "magnetic_order": "none"}, "notes_on_the_results": {"notes": ["On 32 k-points, with the screening and the empty bands cut off at 100 eV, G₀W₀'s gap is an unconverged 3.36 eV. Extrapolating the mesh, from 16 and 32 points, changes that by 0.00 eV. Extrapolating the basis, by runs with harder PAW files and cutoffs of up to 260 eV on a coarser mesh, and by a remainder that is fitted to higher cutoffs in small cells, changes it by +0.40 eV. The numerical error is about ±0.07 eV, mostly from the basis.", "Spin–orbit coupling changes r²SCAN's gap by under 0.02 eV."]}, "run_times": {"this_property": ["G₀W₀@r²SCAN quasiparticle energies with their ground state, 4 runs (19 atoms): from 59 s (2 k-points, 613 bands, 100 eV screening cutoff) to 10 min (16 k-points, 613 bands, 100 eV screening cutoff) on 4 vCPUs (Intel Xeon), summing to 24 min.", "G₀W₀@r²SCAN quasiparticle energies with their ground state, 2 runs (19 atoms): 3.1 min (32 k-points, 613 bands, 100 eV screening cutoff) and 3.9 min (2 k-points, 2,341 bands, 260 eV screening cutoff) on 16 vCPUs (AMD EPYC).", "r²SCAN single point with band energies, 2 runs (19 atoms, 54 k-points): 16 s (bands at 6 k-points) and 18 s (bands at 1 k-point) on 4 vCPUs (Intel Xeon).", "r²SCAN+SOC single point with band energies (19 atoms, 54 k-points, with a search for the band edges): 2.6 min on 16 vCPUs (AMD EPYC).", "Together these used 4.2 vCPU-hours."]}}